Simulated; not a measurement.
{"formula": "LaMg7Ag5", "space_group": "Imm2", "property": "electric field gradients and quadrupole couplings", "method": {"name": "r²SCAN", "program": "dft", "known_error": "In our tests on 74 crystals, 83 quadrupole couplings of various elements lay typically 10% from the measured ones, and within 25% four times in five, though small ones can be far off."}, "notes": ["The gradients are for atoms at rest. Vzz is the tensor's principal value of largest size. A coupling is the size of eQVzz/h, for the isotope's tabulated quadrupole moment Q (Stone, IAEA, INDC(NDS)-0833, 2021). A site's number counts its element's sites in the structure's order."], "caution": "Some of these results are doubtful; see the notes after them.", "values": {"sites": {"La": {"Vzz_1e21_V_per_m2": 3.83, "asymmetry": 0.38, "Vzz_axis": "along a", "isotope": "139La", "quadrupole_coupling_size_MHz": 19.1, "highest_NQR_line_MHz": 4.02}, "Mg1": {"Vzz_1e21_V_per_m2": 0.51, "asymmetry": 0.72, "isotope": "25Mg", "quadrupole_coupling_size_MHz": 2.47, "highest_NQR_line_MHz": 0.685}, "Mg2": {"Vzz_1e21_V_per_m2": -0.57, "asymmetry": 0.14, "isotope": "25Mg", "quadrupole_coupling_size_MHz": 2.74, "highest_NQR_line_MHz": 0.82}, "Mg3": {"Vzz_1e21_V_per_m2": 1.01, "asymmetry": 0.94, "isotope": "25Mg", "quadrupole_coupling_size_MHz": 4.86, "highest_NQR_line_MHz": 1.3}, "Mg4": {"Vzz_1e21_V_per_m2": -0.9, "asymmetry": 0.58, "isotope": "25Mg", "quadrupole_coupling_size_MHz": 4.33, "highest_NQR_line_MHz": 1.23}, "Mg5": {"Vzz_1e21_V_per_m2": -0.37, "asymmetry": 0.77, "isotope": "25Mg", "quadrupole_coupling_size_MHz": 1.78, "highest_NQR_line_MHz": 0.49}, "Ag1": {"Vzz_1e21_V_per_m2": -5.34, "asymmetry": 0.23}, "Ag2": {"Vzz_1e21_V_per_m2": 5.4, "asymmetry": 0.8}}}, "structure": {"cell": {"a": 5.593, "b": 9.911, "c": 9.746}, "sites": [["La", "2a", 0, 0, 0], ["Mg", "2a", 0, 0, 0.3391], ["Mg", "2a", 0, 0, 0.6473], ["Mg", "2b", 0, 0.5, 0.2706], ["Mg", "4d", 0, 0.2908, 0.4974], ["Mg", "4d", 0, 0.3478, 0.982], ["Ag", "2b", 0, 0.5, 0.7101], ["Ag", "8e", 0.2486, 0.2542, 0.2425]], "relaxed_in": "r²SCAN", "starting_structure": "a calculated one from the Alexandria database"}, "ground_state": {"method": "r²SCAN", "program": "dft", "energy_above_hull_meV_per_atom": 28, "magnetic_order": "none"}, "notes_on_the_results": {"notes": ["At Mg1, Mg2, Mg3, Mg4, Mg5, Ag1 and Ag2, a coarser mesh of k-points may change the gradient by up to a quarter, or by 0.04 × 10²¹ V/m² where it is small.", "Where the asymmetry is near 1, Vzz's sign and axis say little."]}, "run_times": {"this_property": ["r²SCAN single point with electric field gradients, 2 runs (13 atoms): 21 s (375 k-points) and 35 s (768 k-points) on 16 vCPUs (AMD EPYC)."]}}